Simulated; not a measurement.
{"formula": "TlCdBr3", "space_group": "Pnma", "property": "dielectric response", "method": {"name": "r²SCAN perturbation theory for the field, and r²SCAN+rVV10 finite displacements for the vibrations, at 0 K", "program": "dft", "known_error": "In our tests against measurements, in r²SCAN, electronic permittivities of main-group and closed-shell compounds were typically 4% too high (65 crystals), and static ones under 20 were 4% off (85, mostly measured at room temperature)."}, "notes": ["The indices and the reflectance, at normal incidence, hold well below the gap and above the vibrations, and the polarisability is by Clausius and Mossotti's relation. A single permittivity is a mean over directions, and the single index and the reflectance follow from the mean electronic permittivity. The principal indices are listed lowest first, and the birefringence is their spread.", "Tensors have x along a and y in the plane of a and b, and a Born tensor is that of the atom at its site's listed position, with a row for each direction of the field. An element's sites are numbered in the structure's order.", "The listed frequencies are harmonic, at Γ and transverse, with each degenerate set given once. Stability away from Γ wasn't calculated.", "The values leave out spin–orbit coupling.", "The remaining notes are on the crystal's structure and ground state.", "Without spin–orbit coupling, the gap in r²SCAN+rVV10 of a halide of Tl or Pb is typically about 10% too narrow.", "With spin–orbit coupling a gap in r²SCAN+rVV10 is usually too narrow, so it needn't be nearer the real one than the gap without."], "values": {"static_permittivity": 14.1, "electronic_permittivity": 4.56, "ionic_permittivity": 9.56, "refractive_index": 2.14, "principal_refractive_indices": [2.135, 2.136, 2.137], "birefringence": 0.003, "reflectance_below_the_gap": 0.131, "electronic_polarisability_Å3_per_formula_unit": 19.1, "static_permittivity_tensor": [[16.5, 0, 0], [0, 13.4, 0], [0, 0, 12.5]], "electronic_permittivity_tensor": [[4.56, 0, 0], [0, 4.57, 0], [0, 0, 4.56]], "born_charges_e": [{"site": "Tl", "mean": 2.03, "tensor": [[2.18, 0, 0.08], [0, 1.8, 0], [0.19, 0, 2.1]]}, {"site": "Cd", "mean": 2.56, "tensor": [[2.43, 0, 0.24], [0, 2.82, 0], [0.12, 0, 2.43]]}, {"site": "Br1", "mean": -1.63, "tensor": [[-1.89, 0, 0.24], [0, -1.45, 0], [0.16, 0, -1.54]]}, {"site": "Br2", "mean": -1.55, "tensor": [[-1.32, 0, -0.29], [0, -1.83, 0], [-0.28, 0, -1.5]]}, {"site": "Br3", "mean": -1.41, "tensor": [[-1.39, 0, -0.25], [0, -1.34, 0], [-0.14, 0, -1.48]]}], "infrared_active_frequencies_cm-1": [27, 33, 35, 39, 46, 49, 51, 67, 67, 70, 82, 84, 91, 100, 115, 117, 130, 137, 141, 147, 155, 174], "permittivity_that_each_adds": [0.05, 1.23, 0.46, 0.33, 0.36, 0.22, 1.14, 1.39, 1.6, 0.55, 0.0, 0.32, 0.0, 0.03, 0.03, 0.87, 0.42, 0.1, 0.17, 0.02, 0.24, 0.0], "other_optical_frequencies_cm-1": [21, 25, 26, 33, 33, 36, 36, 48, 50, 51, 51, 52, 64, 67, 72, 72, 72, 75, 75, 78, 82, 85, 86, 95, 107, 117, 117, 131, 131, 140, 141, 149, 149, 165, 172], "highest_polar_longitudinal_frequency_cm-1": 177}, "structure": {"cell": {"a": 9.331, "b": 4.115, "c": 15.331}, "sites": [["Tl", "4c", 0.0666, 0.25, 0.1758], ["Cd", "4c", 0.3333, 0.25, 0.9431], ["Br", "4c", 0.2093, 0.25, 0.7856], ["Br", "4c", 0.3361, 0.25, 0.5067], ["Br", "4c", 0.4744, 0.25, 0.1056]], "relaxed_in": "r²SCAN+rVV10", "starting_structure": "a measured one from the Crystallography Open Database"}, "ground_state": {"method": "r²SCAN+rVV10", "program": "dft", "energy_above_hull_meV_per_atom": 0, "magnetic_order": "none"}, "notes_on_the_results": {"notes": ["Of the 9.56 that the ions add to the mean permittivity, 1.60 comes from the vibration at 67 cm⁻¹ (kinetic energy 81% Br and 10% Cd), 1.39 from that at 67 cm⁻¹ (87% Br and 11% Tl) and 1.23 from that at 33 cm⁻¹ (64% Tl, 22% Br and 14% Cd). The polar vibrations' mean frequency, weighted by what each adds and taken over inverse squares, is 53 cm⁻¹.", "The lowest optical vibration's kinetic energy is 85% Tl and 14% Br, and the highest one's 52% Cd and 48% Br.", "The structure's symmetry forbids piezoelectricity."]}, "run_times": {"this_property": ["r²SCAN+rVV10 finite-difference Γ-point phonons with their ground state (20 atoms, 16 k-points): 64 s on 16 vCPUs (AMD EPYC).", "r²SCAN DFPT permittivity and Born charges with their ground state (20 atoms, 16 k-points, further k-points of its own for the field's response): 24 s on 16 vCPUs (AMD EPYC).", "Together these used 23 vCPU-minutes."]}}